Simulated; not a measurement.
{"formula": "ZnTeO4", "space_group": "C2/c", "property": "band gap", "method": {"name": "HSE06, without phonons or spin–orbit coupling, but for the values that name the coupling", "program": "dft", "known_error": "In our tests on 31 oxides and halides of Zn, Cd, Ga, In, Ge, Sn or Sb, HSE06's gap was nearly always narrower than the measured one, by 0.55 eV on average."}, "notes": ["The change that spin–orbit coupling makes to the gap is from HSE06 made self-consistent with it.", "Coordinates of k are in the reciprocal axes of the conventional cell."], "values": {"band_gap_eV": 3.46, "gap_type": "indirect", "valence_top_at": "zone-boundary point k = (0, 1, 0)", "conduction_bottom_at": "Γ", "least_direct_gap_eV": 3.5, "least_direct_gap_at": "Γ", "band_gap_with_spin_orbit_eV": 3.47, "least_direct_gap_with_spin_orbit_eV": 3.5}, "structure": {"cell": {"a": 6.039, "b": 11.619, "c": 5.019, "beta": 115.07}, "sites": [["Zn", "4e", 0, 0.2476, 0.25], ["Te", "4e", 0, 0.9275, 0.25], ["O", "8f", 0.182, 0.1874, 0.669], ["O", "8f", 0.1953, 0.0515, 0.1674]], "relaxed_in": "r²SCAN", "starting_structure": "a calculated one from the Alexandria database"}, "ground_state": {"method": "r²SCAN", "program": "dft", "energy_above_hull_meV_per_atom": 86, "band_gap_eV": 2.23, "band_gap_with_spin_orbit_eV": 2.23, "magnetic_order": "none"}, "notes_on_the_results": {"notes": ["The remaining notes are on the crystal's structure and ground state.", "The crystal lies 86 meV per atom above another structure of this formula, one built by analogy with a form of CuTeO₄, in space group Pbcn."]}, "run_times": {"this_property": ["HSE06 single point with band energies, 2 runs (12 atoms): 10 s (24 k-points, bands at 1 k-point) and 20 s (63 k-points, bands at 7 k-points) on 16 vCPUs.", "HSE06+SOC single point with band energies (12 atoms, 24 k-points, bands at 1 k-point): 49 s on 16 vCPUs (AMD EPYC).", "Together these used 21 vCPU-minutes."]}}